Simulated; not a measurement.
{"formula": "Ag2HgO2", "space_group": "P4_32_12", "property": "effective masses", "method": {"name": "r²SCAN without spin–orbit coupling or phonons, as the bare bands' conductivity masses, averaged over each edge's carriers at 300 K", "program": "The DFT code and BoltzTraP2 26.3.1"}, "notes": ["A carrier's mass is the harmonic mean over directions.", "The distance to the next band is the least at one k-point, among the states within 0.1 eV of the edge.", "The remaining notes are on the crystal's structure and ground state.", "r²SCAN puts Cu's and Ag's filled d levels too high, so such a compound's gap is typically 0.8 to 1.5 eV too narrow, and can close."], "caution": "Some of these results are doubtful; see the notes after them.", "values": {"electron_mass_mₑ": 1.0, "electron_masses_by_direction_mₑ": {"in the ab plane": 1.5, "along c": 0.64}, "electron_density_of_states_mass_mₑ": 1.2, "effective_density_of_conduction_states_at_300_K_per_cm3": 3.3e+19, "conduction_bottom_at": "Γ", "distance_to_the_next_conduction_band_eV": 1.65, "hole_mass_mₑ": 2.9, "hole_masses_by_direction_mₑ": {"in the ab plane": 5.5, "along c": 1.5}, "hole_density_of_states_mass_mₑ": 3.5, "effective_density_of_valence_states_at_300_K_per_cm3": 1.6e+20, "valence_top_at": "Γ", "distance_to_the_next_valence_band_eV": 0.13}, "structure": {"cell": {"a": 6.222, "c": 8.371}, "sites": [["Ag", "8b", 0.0015, 0.2456, 0.1221], ["Hg", "4a", 0.7888, 0.7888, 0], ["O", "8b", 0.1233, 0.2519, 0.7334]], "relaxed_in": "r²SCAN", "starting_structure": "a measured one from the Crystallography Open Database"}, "ground_state": {"method": "r²SCAN", "program": "dft", "energy_above_hull_meV_per_atom": 0, "magnetic_order": "none"}, "notes_on_the_results": {"notes": ["The gap of these bands, 0.69 eV, is well under HSE06's with spin–orbit coupling, 1.38, so their edges may be other states than the real ones, or have other shapes."], "on_the_method": {"known_error": "These bands' gap is far from HSE06's, which our tests don't cover, and a light band's mass can then be off by a factor of two or more."}}, "run_times": {"this_property": ["r²SCAN single point with band energies, 6 runs (20 atoms, 72 k-points): from 16 s (bands at 30 k-points) to 77 s (bands at 320 k-points) on 16 vCPUs (AMD EPYC), summing to 4.8 min.", "BoltzTraP2, band interpolation and Boltzmann transport (20 atoms, 5 bands, 466 irreducible k-points): 17 s on 4 vCPUs (AMD EPYC).", "Together these used 78 vCPU-minutes."]}}